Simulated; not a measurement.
{"formula": "MgZnTeSe", "space_group": "R3m", "property": "quasiparticle band gap", "method": {"name": "G₀W₀ from r²SCAN, without phonons or spin–orbit coupling, but for the values that name the coupling", "program": "dft", "known_error": "In our tests on 16 semiconductors with heavy atoms, none an oxide, G₀W₀ from r²SCAN missed the measured band gap by 0.2 eV on average without spin–orbit coupling, and by 0.13 with it."}, "notes": ["For the gap with spin–orbit coupling, each band edge is moved as the coupling moves it in r²SCAN.", "The DFT code gives the quasiparticle levels, and our own scripts extrapolate them in plane waves and k-points and interpolate them onto a denser mesh of k-points."], "values": {"band_gap_eV": 3.09, "gap_type": "direct", "valence_top_at": "Γ", "conduction_bottom_at": "Γ", "least_direct_gap_eV": 3.09, "numerical_error_eV": 0.07, "quasiparticle_weight_at_valence_top": 0.79, "quasiparticle_weight_at_conduction_bottom": 0.81, "gap_between_the_same_states_in_r²SCAN_eV": 2.22, "gap_between_the_same_states_with_bare_exchange_eV": 8.0, "band_gap_with_spin_orbit_eV": 2.83, "least_direct_gap_with_spin_orbit_eV": 2.83}, "structure": {"cell": {"a": 4.263, "c": 20.817}, "sites": [["Mg", "3a", 0, 0, 0], ["Zn", "3a", 0, 0, 0.4881], ["Te", "3a", 0, 0, 0.8654], ["Se", "3a", 0, 0, 0.37]], "relaxed_in": "r²SCAN+rVV10", "starting_structure": "a calculated one, made by putting other elements into a structure from the Materials Project or the Crystallography Open Database and relaxing it with the learned potential PET-OMat"}, "ground_state": {"method": "r²SCAN+rVV10", "program": "dft", "energy_above_hull_meV_per_atom": 38, "band_gap_eV": 2.17, "band_gap_with_spin_orbit_eV": 1.92, "magnetic_order": "none"}, "notes_on_the_results": {"notes": ["G₀W₀ starts from r²SCAN without rVV10, whose gap on this structure is 2.22 eV.", "On 64 k-points, with the screening and the empty bands cut off at 100 eV, G₀W₀'s gap is an unconverged 2.99 eV. Extrapolating the mesh, from 32 and 64 points, changes that by +0.05 eV. Extrapolating the basis, by runs with harder PAW files and cutoffs of up to 400 eV on a coarser mesh, and by a remainder that is fitted to higher cutoffs in small cells, changes it by +0.05 eV. The numerical error is about ±0.07 eV, mostly from the basis."]}, "run_times": {"this_property": ["G₀W₀@r²SCAN quasiparticle energies with their ground state, 5 runs (4 atoms): from 6 s (4 k-points, 275 bands, 100 eV screening cutoff) to 20 s (64 k-points, 275 bands, 100 eV screening cutoff) on 4 vCPUs (Intel Xeon), summing to 65 s.", "G₀W₀@r²SCAN quasiparticle energies with their ground state (4 atoms, 4 k-points, 2,015 bands, 400 eV screening cutoff): 17 s on 16 vCPUs (AMD EPYC).", "r²SCAN+rVV10 single point with band energies (4 atoms, 108 k-points, bands at 10 k-points): 6 s on 4 vCPUs (Intel Xeon Platinum 8375C).", "r²SCAN single point, 2 runs (4 atoms): 8 s (108 k-points) and 24 s (392 k-points) on 4 vCPUs.", "r²SCAN single point with band energies, 2 runs (4 atoms, 108 k-points): 4 s (bands at 3 k-points) and 12 s (bands at 68 k-points) on 4 vCPUs (Intel Xeon).", "r²SCAN+SOC single point with band energies (4 atoms, 108 k-points, with a search for the band edges over many further k-points): 14 s on 4 vCPUs (Intel Xeon 6975P-C).", "Together these used 13 vCPU-minutes."]}}